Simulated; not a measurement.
{"formula": "RbNbOI4", "space_group": "C2", "property": "orbital make-up of the electronic states", "method": {"name": "r²SCAN+rVV10, with Löwdin's projections of the states", "program": "our DFT code", "known_error": "In our tests on 61 crystals, our DFT code and VASP agreed within 0.05 eV on a centre and 1 point on a share nine times in ten, but another choice of orbitals often changes a share by 10 to 60% of itself, and typically moves a centre by 0.1 eV, or by 0.3 for an early metal's d and 0.7 for a metal's p."}, "notes": ["Our DFT code projects the states on free atoms' orbitals, made orthogonal by Löwdin's method, and our own script averages over energy, so counts and shares are approximate.", "A shell's centre is the mean energy of the middle 80% of its filled states, over all its element's atoms, and its marks are the means around their 10% and 90% points. Its count includes its share of the bonds, so a formally empty shell has one too.", "What a shell has below the lowest energy that is counted, as in the 2s bands of N, O and F, is left out, so its count can be short.", "Energies are from the valence-band top, and states are counted down to −12 eV, or −17 for Rb 4p. A shell may have gaps between its marks, so its centre is a mean and needn't be a level. Weight in a distant band can pull a mark far out, and the centre too.", "The shares of the highest filled and the lowest empty state are means over any states that are degenerate with them. Those within 0.3 eV can differ, since a flatter band nearby can outweigh that state.", "The rest of the states lies in shells that aren't named, such as most elements' outer s, or in no orbital, as between the atoms. Most metals' empty p shells aren't projected on, so their neighbours' counts and shares take in part of that weight.", "These states are calculated without spin–orbit coupling, which would split I 5p and Rb 4p.", "The remaining notes are on the crystal's structure and ground state.", "With spin–orbit coupling a gap in r²SCAN+rVV10 is usually too narrow, so it needn't be nearer the real one than the gap without."], "caution": "The crystal's structure or ground state is in some doubt; see the notes after the results.", "values": {"filled_shells": {"Rb 4p": {"electrons_per_atom": 6.0, "centre_eV": -10.17, "lower_mark_eV": -10.3, "upper_mark_eV": -10.1}, "Nb 4d": {"electrons_per_atom": 3.3, "centre_eV": -3.49, "lower_mark_eV": -6.4, "upper_mark_eV": -1.6}, "O 2p": {"electrons_per_atom": 4.6, "centre_eV": -4.2, "lower_mark_eV": -5.6, "upper_mark_eV": -2.3}, "I 5p": {"electrons_per_atom": 5.3, "centre_eV": -1.57, "lower_mark_eV": -3.1, "upper_mark_eV": -0.4}}, "shares_within_0.3_eV_of_the_valence_band_top_percent": {"I 5p": 97, "Nb 4d": 1, "the rest": 1}, "shares_within_0.3_eV_of_the_conduction_band_bottom_percent": {"Nb 4d": 71, "I 5p": 25, "the rest": 4}, "shares_of_the_highest_filled_state_percent": {"I 5p": 99, "Nb 4d": 1, "the rest": 1}, "shares_of_the_lowest_empty_state_percent": {"Nb 4d": 76, "I 5p": 18, "the rest": 6}}, "structure": {"cell": {"a": 14.423, "b": 4.119, "c": 8.389, "beta": 107.33}, "sites": [["Rb", "2a", 0, 0, 0], ["Nb", "2b", 0, 0.5763, 0.5], ["O", "2b", 0, 0.0018, 0.5], ["I", "4c", 0.1417, 0.4965, 0.3405], ["I", "4c", 0.1464, 0.4985, 0.8036]], "relaxed_in": "r²SCAN+rVV10", "starting_structure": "a calculated one, made by putting other elements into a structure from the Materials Project or the Crystallography Open Database and relaxing it with the learned potential PET-OMat"}, "ground_state": {"method": "r²SCAN+rVV10", "program": "our DFT code", "energy_above_hull_meV_per_atom": 11, "magnetic_order": "none"}, "notes_on_the_results": {"notes": ["The highest energy at which Rb 4p holds most of the states is −10.07 eV, and the next band begins 3.75 eV above that.", "The remaining notes are on the crystal's structure and ground state.", "At its size, the gap in r²SCAN+rVV10 is typically 20 to 40% too narrow, by our tests, and can be under half the real one."]}, "run_times": {"this_property": ["Our DFT code, r²SCAN+rVV10 single point with density of states (7 atoms, 147 k-points, 1,372-point k-mesh for the density of states): 67 s on 16 vCPUs (Intel Xeon)."]}}